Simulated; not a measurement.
{"formula": "TiCoIrGa", "space_group": "F-43m", "property": "magnetic ground state among collinear orders", "method": {"name": "r²SCAN", "program": "dft", "known_error": "On metals of V to Ni other than oxides and halides in our tests, it told rightly whether a magnet has a net moment or is an antiferromagnet in 82 of 96, made strong magnets' net moments 14% too large on average, and gave moments to 13 of 22 that have no magnetic order. Its competing phases and elements may have used any of our builds. Put on one zero, their energies agreed within 0.13 meV per atom in nine of ten, but about one magnetic run in fifty ended in another state."}, "notes": ["The moments are spins alone, and a site's is that within a sphere whose radius is about 0.4 of its atom's shortest bond.", "The values with spin–orbit coupling rest on a further run, with no atom moved and the spins started along c. All the others leave it out.", "Plain r²SCAN's moments in the antiferromagnetic metals that we tested were about right where the measured ones are large, but 1 to 2 μB too high where those are about 2 μB or less. Plain r²SCAN also gives moments, small or large, to many metals that have no magnetic order."], "caution": "Some of these results are doubtful; see the notes after them.", "values": {"magnetic_order": "antiferromagnetic", "kind_of_order_is_decided_in_this_method": true, "net_moment_μB_per_formula_unit": 0.0, "site_moments_μB": {"Co": [1.47, -1.47], "Ir": [0.08, -0.08]}, "with_spin_orbit": {"sizes_of_spin_moments_μB": {"Co": 1.47}}, "without_it_on_the_same_k_points": {"sizes_of_spin_moments_μB": {"Co": 1.47}}, "list_of_orders": [{"order": "the ground state's order (spins opposed in 2/3 of the Co–Co pairs at 4.24 Å and none at 6.00 Å)", "energy_meV_per_magnetic_atom": -40}, {"order": "parallel spins", "energy_meV_per_magnetic_atom": 0}, {"order": "spins opposed in 2/3 of the Co–Co pairs at 4.24 Å and 1/3 at 6.00 Å", "energy_meV_per_magnetic_atom": 22}, {"order": "spins opposed in half of the Co–Co pairs at 4.24 Å and all at 6.00 Å", "energy_meV_per_magnetic_atom": 226}]}, "structure": {"cell": {"a": 6.001}, "sites": [["Ti", "4a", 0, 0, 0], ["Co", "4c", 0.25, 0.25, 0.25], ["Ir", "4d", 0.75, 0.75, 0.75], ["Ga", "4b", 0.5, 0.5, 0.5]], "relaxed_in": "r²SCAN", "starting_structure": "a calculated one from the Open Quantum Materials Database"}, "ground_state": {"method": "r²SCAN", "program": "dft", "energy_above_hull_meV_per_atom": 0}, "notes_on_the_results": {"notes": ["By their coarse meshes of k-points, the list's energies can be several meV off.", "Spins are opposed in 2/3 of the Co–Co pairs at 4.24 Å and in none at 6.00 Å. The spins form alternating (100) layers, 3.0 Å apart.", "This is the lowest state found from five collinear starts. The list's distances and energies, per Co, are from rougher runs with fewer k-points, on the structure relaxed from parallel spins. With the full k-points, and relaxed only where that promised a gain, this state lies 38 meV per Co below parallel spins. Relaxing this order promised next to no gain, so its structure is the one to which the parallel start relaxed. The list leaves out the state without moments, which lies at +420."]}}